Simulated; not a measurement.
{"formula": "K2PrBr5", "space_group": "Pnma", "property": "orbital make-up of the electronic states", "method": {"name": "r²SCAN+rVV10, with Löwdin's projections of the states", "program": "our DFT code", "known_error": "In our tests on 61 crystals, our DFT code and VASP agreed within 0.05 eV on a centre and 1 point on a share nine times in ten, but another choice of orbitals often changes a share by 10 to 60% of itself, and typically moves a centre by 0.1 eV, or by 0.3 for an early metal's d and 0.7 for a metal's p."}, "notes": ["Our DFT code projects the states on free atoms' orbitals, made orthogonal by Löwdin's method, and our own script averages over energy, so counts and shares are approximate.", "A shell's centre is the mean energy of the middle 80% of its filled states, over all its element's atoms, and its marks are the means around their 10% and 90% points. Its count includes its share of the bonds, so a formally empty shell has one too.", "Energies are from the valence-band top, and states are counted down to −17 eV. A shell may have gaps between its marks, so its centre is a mean and needn't be a level. Weight in a distant band can pull a mark far out, and the centre too.", "The shares of the highest filled and the lowest empty state are means over any states that are degenerate with them. Those within 0.3 eV can differ, since a flatter band nearby can outweigh that state.", "The rest of the states lies in shells that aren't named, such as most elements' outer s, or in no orbital, as between the atoms. Most metals' empty p shells aren't projected on, so their neighbours' counts and shares take in part of that weight.", "The d shell of Pr is wide enough to take in part of the neighbours' states, so its weight in the filled states can be too high.", "These states are calculated without spin–orbit coupling, which would split Br 4p.", "The remaining notes are on the crystal's structure and ground state.", "Pr is calculated as trivalent, with its 4f electrons held in the core, so their moment and levels are left out. Its PAW file is pslibrary's, regenerated with an added f projector that was set by agreement with VASP.", "The gap in r²SCAN+rVV10 is usually too narrow, but the 4f levels that are left out, above all Pr's and Tb's, can really lie inside a wide gap, and make the real one narrower still."], "structure": {"cell": {"a": 13.174, "b": 9.166, "c": 8.355}, "sites": [["K", "8d", 0.172, 0.0054, 0.0572], ["Pr", "4c", 0.0074, 0.25, 0.5816], ["Br", "4c", 0.0053, 0.25, 0.9378], ["Br", "4c", 0.1855, 0.25, 0.3684], ["Br", "4c", 0.2886, 0.25, 0.8345], ["Br", "8d", 0.0787, 0.5464, 0.6721]], "relaxed_in": "r²SCAN+rVV10", "starting_structure": "a calculated one from the Materials Project"}, "values": {"filled_shells": {"K 3p": {"electrons_per_atom": 6.0, "centre_eV": -11.7, "lower_mark_eV": -11.8, "upper_mark_eV": -11.6}, "Pr 5d": {"electrons_per_atom": 1.7, "centre_eV": null, "lower_mark_eV": null, "upper_mark_eV": -0.8}, "Br 4p": {"electrons_per_atom": 5.5, "centre_eV": -1.12, "lower_mark_eV": -2.2, "upper_mark_eV": -0.2}}, "shares_within_0.3_eV_of_the_valence_band_top_percent": {"Br 4p": 98, "Pr 5d": 1, "the rest": 1}, "shares_within_0.3_eV_of_the_conduction_band_bottom_percent": {"Pr 5d": 84, "Br 4p": 9, "the rest": 7}, "shares_of_the_highest_filled_state_percent": {"Br 4p": 98, "Pr 5d": 1, "the rest": 1}, "shares_of_the_lowest_empty_state_percent": {"Pr 5d": 82, "Br 4p": 7, "the rest": 10}}, "ground_state": {"method": "r²SCAN+rVV10", "program": "our DFT code", "energy_above_hull_meV_per_atom": 0, "magnetic_order_without_4f_moments": "none"}, "notes_on_the_results": {"notes": ["Part of Pr 5d lies far down, among the s bands, which pull its lower mark down to −11.7 eV, and can pull its centre too, which comes out at −2.56 eV, so neither is given as a value.", "The highest energy at which K 3p holds most of the states is −11.54 eV, and the next band begins 8.75 eV above that."]}, "run_times": {"this_property": ["Our DFT code, r²SCAN+rVV10 single point with density of states (32 atoms, 3×3×3 k-mesh, 210-point k-mesh for the density of states): 2.4 min on 16 vCPUs (AMD EPYC)."]}}